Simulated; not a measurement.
{"formula": "Na2ScCl5", "space_group": "Cmcm", "property": "effective masses", "method": {"name": "r²SCAN+rVV10 without spin–orbit coupling or phonons, as the bare bands' conductivity masses, averaged over each edge's carriers at 300 K", "program": "The DFT code and BoltzTraP2 26.3.1"}, "notes": ["A carrier's mass is the harmonic mean over directions.", "The distance to the next band is the least at one k-point, among the states within 0.1 eV of the edge.", "Coordinates of k are in the reciprocal axes of the conventional cell.", "The remaining notes are on the crystal's structure and ground state.", "The gap of a halide in r²SCAN+rVV10 is typically 25 to 35% too narrow, by our tests."], "caution": "Some of these results are doubtful; see the notes after them.", "structure": {"cell": {"a": 5.144, "b": 13.207, "c": 12.835}, "sites": [["Na", "8f", 0, 0.1506, 0.0639], ["Sc", "4c", 0, 0.8185, 0.25], ["Cl", "4c", 0, 0.2933, 0.25], ["Cl", "8f", 0, 0.0499, 0.6207], ["Cl", "8f", 0, 0.3079, 0.6031]], "relaxed_in": "r²SCAN+rVV10", "starting_structure": "a calculated one from the Alexandria database"}, "values": {"electron_mass_mₑ": 3.8, "electron_masses_by_direction_mₑ": {"along a": 1.6, "along b": 9.2, "along c": 25}, "electron_density_of_states_mass_mₑ": 4.9, "effective_density_of_conduction_states_at_300_K_per_cm3": 2.7e+20, "conduction_bottom_at": "zone-boundary point k = (0, 1, 0)", "distance_to_the_next_conduction_band_eV": 0.0, "hole_mass_mₑ": 2.9, "hole_masses_by_direction_mₑ": {"along c": 1.5, "along b": 3.0, "along a": 19}, "hole_density_of_states_mass_mₑ": 3.5, "effective_density_of_valence_states_at_300_K_per_cm3": 1.7e+20, "valence_top_at": "Γ", "distance_to_the_next_valence_band_eV": 0.09}, "ground_state": {"method": "r²SCAN+rVV10", "program": "dft", "energy_above_hull_meV_per_atom": 59, "magnetic_order": "none"}, "notes_on_the_results": {"on_the_method": {"known_error": "We have no test on bands as narrow as its electrons', whose masses depend strongly on the functional, and whose real carriers often hop as small polarons, while in our tests the holes' masses of nine semiconductors were 13% off HSE06's."}}, "run_times": {"this_property": ["r²SCAN+rVV10 single point with band energies, 5 runs (16 atoms, 24 k-points): from 8 s (bands at 34 k-points) to 23 s (bands at 320 k-points) on 16 vCPUs (Intel Xeon), summing to 92 s.", "r²SCAN+rVV10 single point with band energies (16 atoms, 24 k-points, bands at 14 k-points): 17 s on 4 vCPUs (Intel Xeon).", "BoltzTraP2, band interpolation and Boltzmann transport (16 atoms, 12 bands, 466 irreducible k-points): 17 s on 4 vCPUs (AMD EPYC).", "Together these used 27 vCPU-minutes."]}}